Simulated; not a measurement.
{"formula": "C32H26Mn2N4O10", "space_group": "P-1", "property": "orbital make-up of the electronic states", "method": {"name": "r²SCAN+rVV10, with Löwdin's projections of the states", "program": "our DFT code", "known_error": "In our tests on 61 crystals, our DFT code and VASP agreed within 0.05 eV on a centre and 1 point on a share nine times in ten, but another choice of orbitals often changes a share by 10 to 60% of itself, and typically moves a centre by 0.1 eV, or by 0.3 for an early metal's d and 0.7 for a metal's p."}, "notes": ["Our DFT code projects the states on free atoms' orbitals, made orthogonal by Löwdin's method, and our own script averages over energy, so counts and shares are approximate.", "A shell's centre is the mean energy of the middle 80% of its filled states, over all its element's atoms, and its marks are the means around their 10% and 90% points. Its count includes its share of the bonds, so a formally empty shell has one too.", "Energies are from the valence-band top, and states are counted down to −12 eV. A shell may have gaps between its marks, so its centre is a mean and needn't be a level. Weight in a distant band can pull a mark far out, and the centre too.", "The shares of the highest filled and the lowest empty state are means over any states that are degenerate with them. Those within 0.3 eV can differ, since a flatter band nearby can outweigh that state.", "The rest of the states lies in shells that aren't named, such as most elements' outer s, or in no orbital, as between the atoms. Most metals' empty p shells aren't projected on, so their neighbours' counts and shares take in part of that weight.", "The remaining notes are on the crystal's structure and ground state.", "Without a U, the gap in r²SCAN+rVV10 of a compound with moments on an open d shell can be several times too narrow.", "r²SCAN+rVV10 can choose the wrong magnetic order, or give one to a crystal that really has none."], "caution": "Some of these results are doubtful; see the notes after them.", "structure": {"cell": {"a": 7.488, "b": 9.703, "c": 10.762, "alpha": 84.64, "beta": 71.93, "gamma": 68.71}, "sites": [["N", "2i", 0.0009, 0.3173, 0.4101], ["N", "2i", 0.1868, 0.441, 0.7094], ["H", "2i", 0.0845, 0.8673, 0.079], ["H", "2i", 0.0972, 0.0699, 0.6439], ["H", "2i", 0.1929, 0.7286, 0.2158], ["H", "2i", 0.1489, 0.5824, 0.0273], ["H", "2i", 0.2154, 0.1124, 0.401], ["H", "2i", 0.2196, 0.3245, 0.8755], ["H", "2i", 0.299, 0.0288, 0.9901], ["H", "2i", 0.3022, 0.9923, 0.8323], ["H", "2i", 0.3416, 0.4348, 0.0326], ["H", "2i", 0.3446, 0.8761, 0.4865], ["H", "2i", 0.3721, 0.7412, 0.6906], ["H", "2i", 0.4566, 0.4812, 0.1994], ["H", "2i", 0.5241, 0.1165, 0.7578], ["Mn", "2i", 0.0728, 0.3519, 0.2001], ["C", "2i", 0.0251, 0.173, 0.6015], ["C", "2i", 0.0576, 0.8348, 0.8932], ["C", "2i", 0.0881, 0.9255, 0.9872], ["C", "2i", 0.0893, 0.1952, 0.4668], ["C", "2i", 0.1353, 0.7169, 0.3205], ["C", "2i", 0.1582, 0.5745, 0.5144], ["C", "2i", 0.2316, 0.586, 0.3777], ["C", "2i", 0.2573, 0.4461, 0.578], ["C", "2i", 0.2806, 0.3247, 0.7699], ["C", "2i", 0.2894, 0.9475, 0.9303], ["C", "2i", 0.4025, 0.4692, 0.3041], ["C", "2i", 0.4261, 0.3326, 0.5022], ["C", "2i", 0.4503, 0.2071, 0.7031], ["C", "2i", 0.4712, 0.8084, 0.925], ["C", "2i", 0.4957, 0.3468, 0.3642], ["C", "2i", 0.4778, 0.7891, 0.4309], ["O", "2i", 0.0328, 0.712, 0.9341], ["O", "2i", 0.0505, 0.881, 0.7827], ["O", "2i", 0.1995, 0.4955, 0.0782], ["O", "2i", 0.3627, 0.1907, 0.1545], ["O", "2i", 0.4479, 0.7049, 0.9994]], "relaxed_in": "r²SCAN+rVV10", "starting_structure": "a measured one from the Crystallography Open Database"}, "values": {"filled_shells": {"N 2p": {"electrons_per_atom": 3.3, "centre_eV": -5.59, "lower_mark_eV": -9.2, "upper_mark_eV": -2.9}, "H 1s": {"electrons_per_atom": 0.6, "centre_eV": -7.03, "lower_mark_eV": -10.0, "upper_mark_eV": -4.3}, "Mn 3d": {"electrons_per_atom": 5.2, "centre_eV": -1.97, "lower_mark_eV": -4.8, "upper_mark_eV": -0.4}, "C 2p": {"electrons_per_atom": 2.5, "centre_eV": -6.25, "lower_mark_eV": -9.6, "upper_mark_eV": -2.9}, "O 2p": {"electrons_per_atom": 4.8, "centre_eV": -4.69, "lower_mark_eV": -8.6, "upper_mark_eV": -2.0}}, "shares_within_0.3_eV_of_the_valence_band_top_percent": {"Mn 3d": 60, "O 2p": 15, "N 2p": 12, "C 2p": 5, "H 1s": 1, "the rest": 7}, "shares_within_0.3_eV_of_the_conduction_band_bottom_percent": {"C 2p": 70, "N 2p": 23, "Mn 3d": 3, "the rest": 4}, "shares_of_the_highest_filled_state_percent": {"Mn 3d": 58, "O 2p": 18, "N 2p": 11, "C 2p": 5, "H 1s": 1, "the rest": 7}, "shares_of_the_lowest_empty_state_percent": {"C 2p": 70, "N 2p": 23, "Mn 3d": 2, "the rest": 4}, "other_spins_edge_below_the_valence_band_top_eV": 1.88, "other_spins_edge_above_the_conduction_band_bottom_eV": 0.1, "top_and_bottom_have_opposite_spins": true}, "ground_state": {"method": "r²SCAN+rVV10", "program": "our DFT code", "energy_above_hull_meV_per_atom": 163, "magnetic_order": "ferromagnetic", "kind_of_order_is_decided_in_this_method": false}, "notes_on_the_results": {"notes": ["What a shell has below the lowest energy that is counted, as in the 2s bands of N, O and F, is left out, so its count can be short. That limit may run through a band here, so the marks and centres of H 1s may depend on it.", "The remaining notes are on the crystal's structure and ground state.", "The magnetic order is undecided, since the lowest states are too close to rank with confidence.", "The gap depends on the order: in r²SCAN+rVV10 and on the same k-points, another state, with opposed spins and no net moment, has a gap that is 0.09 eV wider."]}, "run_times": {"this_property": ["Our DFT code, r²SCAN+rVV10 single point with density of states (74 atoms, 36 k-points, 324-point k-mesh for the density of states, spin-polarised): 8.5 min on 16 vCPUs (AMD EPYC)."]}}